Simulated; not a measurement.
{"material": "amorphous Si₀.₉Er₀.₁O₁.₆₇N₀.₁₉ on GaN", "family": "amorphous insulators on GaN and silicon carbide", "design": {"channel": "GaN", "host": "Si", "guest": "Er", "share": 0.1, "nitrogen": 0.1}, "what": "one periodic stack of amorphous Si₀.₉Er₀.₁O₁.₆₇N₀.₁₉ and GaN(0001), with two interfaces", "formula": "Er4Ga120H18N128O79Si38", "method": "Quenched from the melt with the learned potential PET-MAD, and partly relaxed in r²SCAN (our DFT code) with the channel's inner planes held. The barriers use this stack's line-up, HSE06 edges for the channel, and dielectric-dependent PBE0 edges for the vibrating glass. The channel is two mirrored halves, whose backs are capped with hydrogen and face each other across a gap.", "check_against_measurements": {"summary": "Barriers for holes were compared with 18 photoemission values from three groups, mostly of simple oxides on GaN. A change of insulator within one group's values was 0.63 eV off, against 1.03 eV for predicting no change, but among the metal oxides alone it was hardly better than predicting no change. Barriers for electrons failed the same check (1.6 eV off, no better than no change), and oxynitrides, the interface's own dipole and the other properties are unchecked.", "properties": {"barrier for holes": {"bar": "missed, with an error in a change of 0.63 eV, where 0.5 was allowed and predicting no change gives 1.03", "least_change_taken_as_resolved": "0.65 eV"}}, "failed": {"barrier for electrons": "an error in a change of 1.63 eV, against a bar of 0.50 and 1.60 for predicting no change"}}, "known_limit": "Against 12 measured cases on GaN and SiC, ten of this method's conduction edges were within about 0.8 eV, as often high as low. MgO's was about 3 eV too low, and that of an oxide of Al and Ti 1.5 eV too high. So a change in the barrier for electrons between insulators was no better than predicting none. Where our DFT code holds a lanthanide's 4f shell in the core, it uses pslibrary's PAW files with an added f projector. That projector was set by agreement with VASP, so a repeat in VASP isn't wholly independent.", "caveats": ["The learned potential treated Er as Y. DFT has Er with its 4f shell in the core, so the edges leave out any 4f levels.", "By our own rule, a cell is partly crystallised if its cations' strongest Bragg peak is over half a perfect crystal's. Glassy ones have 0.15 to 0.4 of it, and some lie between.", "The hybrid's gaps of these glasses can miss those of real films by about 2 eV either way. Silica's is 9.9 eV against a measured 8.9 (Afanas'ev and Stesmans, 2000), and MgO's barriers on GaN are 2.3 eV for holes and 0.1 for electrons, against a measured 1.2 and 2.8 (Supardan and colleagues, 2019)."], "against_photoemission": "This very pair wasn't compared. In the check's SiO₂ on GaN, the barrier for holes is within 0.1 eV of the median of 2 series of measurements (whose values span 1.2 eV). Nitrogen moves the valence edge, and this design may miss by another amount.", "quench_ps": 13.8, "partly_crystallised": false, "strongest_bragg_peak_of_the_cations": 0.177, "barriers_ev": {"electrons": 3.959, "holes": 0.627}, "r2scan_gap_at_one_k_point_ev": 0.133, "largest_force_left_ev_angstrom": 0.054, "structure_from_learned_potential": {"lattice_angstrom": [[9.567, 5.524, 0.0], [-9.567, 5.524, 0.0], [0.0, 0.0, 47.174]], "sites_fractional": [["Ga", 0.9975, 0.4993, 0.5963], ["Ga", 0.1611, 0.8394, 0.5926], ["Ga", 0.9905, 0.9988, 0.5911], ["Ga", 0.1754, 0.333, 0.5946], ["Ga", 0.3235, 0.669, 0.5953], ["Ga", 0.3327, 0.1756, 0.5929], ["Ga", 0.5025, 0.5094, 0.5925], ["Ga", 0.6637, 0.8328, 0.596], ["Ga", 0.4955, 0.9969, 0.5934], ["Ga", 0.668, 0.337, 0.5888], ["Ga", 0.8279, 0.6667, 0.6], ["Ga", 0.8388, 0.1737, 0.597], ["N", 0.1573, 0.6704, 0.5812], ["N", 0.3308, 0.0049, 0.5805], ["N", 0.1598, 0.1604, 0.5793], ["N", 0.3327, 0.5062, 0.5811], ["N", 0.4958, 0.8304, 0.5815], ["N", 0.5013, 0.338, 0.5806], ["N", 0.6745, 0.6755, 0.5801], ["N", 0.8257, 0.0031, 0.5809], ["N", 0.6667, 0.1676, 0.5827], ["N", 0.8326, 0.5055, 0.582], ["N", 0.9918, 0.8307, 0.5818], ["N", 0.0075, 0.3361, 0.5819], ["Ga", 0.1655, 0.6666, 0.5397], ["Ga", 0.3327, 0.0004, 0.5391], ["Ga", 0.1655, 0.1661, 0.5385], ["Ga", 0.3329, 0.501, 0.5396], ["Ga", 0.4998, 0.8316, 0.5399], ["Ga", 0.4994, 0.3341, 0.5385], ["Ga", 0.6696, 0.6692, 0.5397], ["Ga", 0.8311, 0.9999, 0.5396], ["Ga", 0.6674, 0.1656, 0.5395], ["Ga", 0.8353, 0.5036, 0.5398], ["Ga", 0.9978, 0.8317, 0.5398], ["Ga", 0.0012, 0.3334, 0.5403], ["N", 0.0, 0.5, 0.5262], ["N", 0.1667, 0.8333, 0.5262], ["N", 0.0, 0.0, 0.5262], ["N", 0.1667, 0.3333, 0.5262], ["N", 0.3333, 0.6667, 0.5262], ["N", 0.3333, 0.1667, 0.5262], ["N", 0.5, 0.5, 0.5262], ["N", 0.6667, 0.8333, 0.5262], ["N", 0.5, 0.0, 0.5262], ["N", 0.6667, 0.3333, 0.5262], ["N", 0.8333, 0.6667, 0.5262], ["N", 0.8333, 0.1667, 0.5262], ["Ga", 0.0, 0.5, 0.4847], ["Ga", 0.1667, 0.8333, 0.4847], ["Ga", 0.0, 0.0, 0.4847], ["Ga", 0.1667, 0.3333, 0.4847], ["Ga", 0.3333, 0.6667, 0.4847], ["Ga", 0.3333, 0.1667, 0.4847], ["Ga", 0.5, 0.5, 0.4847], ["Ga", 0.6667, 0.8333, 0.4847], ["Ga", 0.5, 0.0, 0.4847], ["Ga", 0.6667, 0.3333, 0.4847], ["Ga", 0.8333, 0.6667, 0.4847], ["Ga", 0.8333, 0.1667, 0.4847], ["N", 0.1667, 0.6667, 0.4711], ["N", 0.3333, 1.0, 0.4711], ["N", 0.1667, 0.1667, 0.4711], ["N", 0.3333, 0.5, 0.4711], ["N", 0.5, 0.8333, 0.4711], ["N", 0.5, 0.3333, 0.4711], ["N", 0.6667, 0.6667, 0.4711], ["N", 0.8333, 1.0, 0.4711], ["N", 0.6667, 0.1667, 0.4711], ["N", 0.8333, 0.5, 0.4711], ["N", 0.0, 0.8333, 0.4711], ["N", 1.0, 0.3333, 0.4711], ["Ga", 0.1667, 0.6667, 0.4296], ["Ga", 0.3333, 1.0, 0.4296], ["Ga", 0.1667, 0.1667, 0.4296], ["Ga", 0.3333, 0.5, 0.4296], ["Ga", 0.5, 0.8333, 0.4296], ["Ga", 0.5, 0.3333, 0.4296], ["Ga", 0.6667, 0.6667, 0.4296], ["Ga", 0.8333, 1.0, 0.4296], ["Ga", 0.6667, 0.1667, 0.4296], ["Ga", 0.8333, 0.5, 0.4296], ["Ga", 0.0, 0.8333, 0.4296], ["Ga", 1.0, 0.3333, 0.4296], ["N", 0.0, 0.5, 0.416], ["N", 0.1667, 0.8333, 0.416], ["N", 0.0, 0.0, 0.416], ["N", 0.1667, 0.3333, 0.416], ["N", 0.3333, 0.6667, 0.416], ["N", 0.3333, 0.1667, 0.416], ["N", 0.5, 0.5, 0.416], ["N", 0.6667, 0.8333, 0.416], ["N", 0.5, 0.0, 0.416], ["N", 0.6667, 0.3333, 0.416], ["N", 0.8333, 0.6667, 0.416], ["N", 0.8333, 0.1667, 0.416], ["Ga", 0.0, 0.5, 0.3746], ["Ga", 0.1667, 0.8333, 0.3746], ["Ga", 0.0, 0.0, 0.3746], ["Ga", 0.1667, 0.3333, 0.3746], ["Ga", 0.3333, 0.6667, 0.3746], ["Ga", 0.3333, 0.1667, 0.3746], ["Ga", 0.5, 0.5, 0.3746], ["Ga", 0.6667, 0.8333, 0.3746], ["Ga", 0.5, 0.0, 0.3746], ["Ga", 0.6667, 0.3333, 0.3746], ["Ga", 0.8333, 0.6667, 0.3746], ["Ga", 0.8333, 0.1667, 0.3746], ["N", 0.1667, 0.6667, 0.361], ["N", 0.3333, 1.0, 0.361], ["N", 0.1667, 0.1667, 0.361], ["N", 0.3333, 0.5, 0.361], ["N", 0.5, 0.8333, 0.361], ["N", 0.5, 0.3333, 0.361], ["N", 0.6667, 0.6667, 0.361], ["N", 0.8333, 1.0, 0.361], ["N", 0.6667, 0.1667, 0.361], ["N", 0.8333, 0.5, 0.361], ["N", 0.0, 0.8333, 0.361], ["N", 1.0, 0.3333, 0.361], ["H", 0.3333, 1.0, 0.3394], ["H", 0.1667, 0.1667, 0.3394], ["H", 0.3333, 0.5, 0.3394], ["H", 0.5, 0.8333, 0.3394], ["H", 0.6667, 0.6667, 0.3394], ["H", 0.6667, 0.1667, 0.3394], ["H", 0.8333, 0.5, 0.3394], ["H", 0.0, 0.8333, 0.3394], ["H", 1.0, 0.3333, 0.3394], ["Ga", 0.9987, 0.501, 0.0027], ["Ga", 0.1735, 0.8332, 0.0012], ["Ga", 0.0033, 0.9938, 0.9951], ["Ga", 0.1645, 0.3368, 0.0008], ["Ga", 0.3357, 0.6686, 0.0018], ["Ga", 0.3343, 0.1655, 0.0032], ["Ga", 0.4992, 0.4996, 0.0004], ["Ga", 0.6692, 0.8319, 0.0001], ["Ga", 0.5027, 0.0016, 0.9996], ["Ga", 0.6656, 0.3291, 0.0001], ["Ga", 0.8305, 0.6586, 0.9995], ["Ga", 0.8355, 0.1689, 0.0], ["N", 0.1674, 0.6628, 0.0147], ["N", 0.3353, 0.9996, 0.0153], ["N", 0.1628, 0.1653, 0.0118], ["N", 0.3333, 0.5007, 0.014], ["N", 0.503, 0.8351, 0.0139], ["N", 0.5013, 0.3363, 0.0143], ["N", 0.6683, 0.6641, 0.0136], ["N", 0.8391, 0.9996, 0.011], ["N", 0.6681, 0.1637, 0.0142], ["N", 0.8308, 0.4946, 0.0144], ["N", 0.0006, 0.8287, 0.0117], ["N", 0.0, 0.3353, 0.0151], ["Ga", 0.1669, 0.6661, 0.0559], ["Ga", 0.3341, 0.9997, 0.0558], ["Ga", 0.165, 0.1657, 0.0543], ["Ga", 0.3334, 0.5, 0.0554], ["Ga", 0.5009, 0.8345, 0.0551], ["Ga", 0.501, 0.3345, 0.0554], ["Ga", 0.667, 0.6661, 0.0549], ["Ga", 0.8349, 0.0002, 0.0538], ["Ga", 0.6667, 0.1661, 0.055], ["Ga", 0.8325, 0.4991, 0.0555], ["Ga", 0.9999, 0.8332, 0.0541], ["Ga", 0.9998, 0.3335, 0.0557], ["N", 0.0, 0.5, 0.0686], ["N", 0.1667, 0.8333, 0.0686], ["N", 0.0, 0.0, 0.0686], ["N", 0.1667, 0.3333, 0.0686], ["N", 0.3333, 0.6667, 0.0686], ["N", 0.3333, 0.1667, 0.0686], ["N", 0.5, 0.5, 0.0686], ["N", 0.6667, 0.8333, 0.0686], ["N", 0.5, 0.0, 0.0686], ["N", 0.6667, 0.3333, 0.0686], ["N", 0.8333, 0.6667, 0.0686], ["N", 0.8333, 0.1667, 0.0686], ["Ga", 0.0, 0.5, 0.1101], ["Ga", 0.1667, 0.8333, 0.1101], ["Ga", 0.0, 0.0, 0.1101], ["Ga", 0.1667, 0.3333, 0.1101], ["Ga", 0.3333, 0.6667, 0.1101], ["Ga", 0.3333, 0.1667, 0.1101], ["Ga", 0.5, 0.5, 0.1101], ["Ga", 0.6667, 0.8333, 0.1101], ["Ga", 0.5, 0.0, 0.1101], ["Ga", 0.6667, 0.3333, 0.1101], ["Ga", 0.8333, 0.6667, 0.1101], ["Ga", 0.8333, 0.1667, 0.1101], ["N", 0.1667, 0.6667, 0.1237], ["N", 0.3333, 1.0, 0.1237], ["N", 0.1667, 0.1667, 0.1237], ["N", 0.3333, 0.5, 0.1237], ["N", 0.5, 0.8333, 0.1237], ["N", 0.5, 0.3333, 0.1237], ["N", 0.6667, 0.6667, 0.1237], ["N", 0.8333, 1.0, 0.1237], ["N", 0.6667, 0.1667, 0.1237], ["N", 0.8333, 0.5, 0.1237], ["N", 0.0, 0.8333, 0.1237], ["N", 1.0, 0.3333, 0.1237], ["Ga", 0.1667, 0.6667, 0.1652], ["Ga", 0.3333, 1.0, 0.1652], ["Ga", 0.1667, 0.1667, 0.1652], ["Ga", 0.3333, 0.5, 0.1652], ["Ga", 0.5, 0.8333, 0.1652], ["Ga", 0.5, 0.3333, 0.1652], ["Ga", 0.6667, 0.6667, 0.1652], ["Ga", 0.8333, 1.0, 0.1652], ["Ga", 0.6667, 0.1667, 0.1652], ["Ga", 0.8333, 0.5, 0.1652], ["Ga", 0.0, 0.8333, 0.1652], ["Ga", 1.0, 0.3333, 0.1652], ["N", 0.0, 0.5, 0.1787], ["N", 0.1667, 0.8333, 0.1787], ["N", 0.0, 0.0, 0.1787], ["N", 0.1667, 0.3333, 0.1787], ["N", 0.3333, 0.6667, 0.1787], ["N", 0.3333, 0.1667, 0.1787], ["N", 0.5, 0.5, 0.1787], ["N", 0.6667, 0.8333, 0.1787], ["N", 0.5, 0.0, 0.1787], ["N", 0.6667, 0.3333, 0.1787], ["N", 0.8333, 0.6667, 0.1787], ["N", 0.8333, 0.1667, 0.1787], ["Ga", 0.0, 0.5, 0.2202], ["Ga", 0.1667, 0.8333, 0.2202], ["Ga", 0.0, 0.0, 0.2202], ["Ga", 0.1667, 0.3333, 0.2202], ["Ga", 0.3333, 0.6667, 0.2202], ["Ga", 0.3333, 0.1667, 0.2202], ["Ga", 0.5, 0.5, 0.2202], ["Ga", 0.6667, 0.8333, 0.2202], ["Ga", 0.5, 0.0, 0.2202], ["Ga", 0.6667, 0.3333, 0.2202], ["Ga", 0.8333, 0.6667, 0.2202], ["Ga", 0.8333, 0.1667, 0.2202], ["N", 0.1667, 0.6667, 0.2338], ["N", 0.3333, 1.0, 0.2338], ["N", 0.1667, 0.1667, 0.2338], ["N", 0.3333, 0.5, 0.2338], ["N", 0.5, 0.8333, 0.2338], ["N", 0.5, 0.3333, 0.2338], ["N", 0.6667, 0.6667, 0.2338], ["N", 0.8333, 1.0, 0.2338], ["N", 0.6667, 0.1667, 0.2338], ["N", 0.8333, 0.5, 0.2338], ["N", 0.0, 0.8333, 0.2338], ["N", 1.0, 0.3333, 0.2338], ["H", 0.3333, 1.0, 0.2554], ["H", 0.1667, 0.1667, 0.2554], ["H", 0.3333, 0.5, 0.2554], ["H", 0.5, 0.8333, 0.2554], ["H", 0.6667, 0.6667, 0.2554], ["H", 0.6667, 0.1667, 0.2554], ["H", 0.8333, 0.5, 0.2554], ["H", 0.0, 0.8333, 0.2554], ["H", 1.0, 0.3333, 0.2554], ["Si", 0.851, 0.6852, 0.673], ["O", 0.6879, 0.9688, 0.7418], ["Si", 0.265, 0.7743, 0.8838], ["O", 0.5396, 0.3958, 0.8422], ["Si", 0.8068, 0.4146, 0.6973], ["N", 0.969, 0.8634, 0.6807], ["O", 0.2477, 0.8958, 0.869], ["O", 0.5264, 0.1579, 0.8363], ["O", 0.3834, 0.7089, 0.9598], ["O", 0.9427, 0.6895, 0.8685], ["O", 0.6555, 0.1522, 0.8968], ["O", 0.9664, 0.9876, 0.6321], ["Si", 0.9209, 0.5914, 0.9411], ["O", 0.3356, 0.8221, 0.9148], ["O", 0.7656, 0.7934, 0.7747], ["Si", 0.0028, 0.3542, 0.9501], ["Si", 0.0243, 0.6861, 0.7267], ["Er", 0.5938, 0.2967, 0.8829], ["O", 0.1796, 0.1194, 0.6652], ["Si", 0.5091, 0.6701, 0.9493], ["O", 0.1713, 0.9145, 0.6346], ["O", 0.527, 0.7309, 0.7481], ["O", 0.0886, 0.9958, 0.8532], ["O", 0.4461, 0.4578, 0.7879], ["O", 0.0299, 0.0788, 0.7218], ["Er", 0.322, 0.291, 0.931], ["O", 0.4243, 0.3619, 0.6714], ["Si", 0.5442, 0.5809, 0.8914], ["O", 0.9097, 0.8682, 0.9035], ["O", 0.4604, 0.1948, 0.9188], ["O", 0.3363, 0.2008, 0.8067], ["N", 0.9291, 0.3685, 0.6869], ["Si", 0.5501, 0.2717, 0.7334], ["Si", 0.9149, 0.9525, 0.7035], ["O", 0.1216, 0.6247, 0.8863], ["O", 0.9544, 0.7159, 0.7545], ["Si", 0.8796, 0.7379, 0.7823], ["N", 0.6713, 0.6266, 0.6776], ["O", 0.6325, 0.2908, 0.9625], ["O", 0.4311, 0.1126, 0.7229], ["Si", 0.6991, 0.8273, 0.7471], ["O", 0.5688, 0.5527, 0.628], ["O", 0.4432, 0.9535, 0.6306], ["O", 0.2895, 0.3069, 0.6222], ["Si", 0.9573, 0.5612, 0.881], ["O", 0.355, 0.1653, 0.9647], ["O", 0.9682, 0.3213, 0.8134], ["Si", 0.3842, 0.2996, 0.7771], ["O", 0.52, 0.2808, 0.7664], ["O", 0.8699, 0.1013, 0.8962], ["O", 0.1326, 0.3915, 0.65], ["Si", 0.0323, 0.9025, 0.9268], ["O", 0.0063, 0.3583, 0.9164], ["Er", 0.5689, 0.0156, 0.8098], ["O", 0.4645, 0.5129, 0.9611], ["O", 0.6512, 0.7926, 0.962], ["Si", 0.0701, 0.9616, 0.6539], ["O", 0.2535, 0.6476, 0.6314], ["Si", 0.8518, 0.763, 0.8768], ["Si", 0.2593, 0.5592, 0.658], ["Si", 0.0203, 0.2454, 0.896], ["O", 0.8645, 0.5053, 0.9108], ["O", 0.7134, 0.3164, 0.7245], ["O", 0.6825, 0.3891, 0.6742], ["O", 0.326, 0.9697, 0.6788], ["Si", 0.921, 0.3091, 0.8458], ["O", 0.7775, 0.1569, 0.8499], ["O", 0.3628, 0.7501, 0.8625], ["Si", 0.4927, 0.1585, 0.9501], ["O", 0.9263, 0.4286, 0.6311], ["O", 0.543, 0.402, 0.718], ["O", 0.7077, 0.6312, 0.8879], ["O", 0.797, 0.8253, 0.7219], ["Si", 0.9214, 0.173, 0.7961], ["O", 0.1499, 0.3702, 0.9622], ["Si", 0.5183, 0.7827, 0.8554], ["O", 0.0261, 0.9732, 0.9562], ["Si", 0.9706, 0.9459, 0.8286], ["O", 0.0057, 0.2053, 0.7671], ["O", 0.957, 0.0745, 0.8171], ["O", 0.1758, 0.0064, 0.9086], ["Si", 0.3179, 0.2466, 0.6507], ["O", 0.1464, 0.2292, 0.9063], ["O", 0.4283, 0.8746, 0.7177], ["Si", 0.9578, 0.3318, 0.6523], ["O", 0.8432, 0.0125, 0.6815], ["Er", 0.596, 0.5943, 0.8151], ["O", 0.3907, 0.1585, 0.6356], ["O", 0.0451, 0.3146, 0.8648], ["Si", 0.4332, 0.2333, 0.834], ["N", 0.6807, 0.8393, 0.6372], ["O", 0.8862, 0.4278, 0.8594], ["O", 0.6264, 0.9112, 0.8754], ["Si", 0.5139, 0.8765, 0.7459], ["O", 0.0544, 0.5554, 0.7319], ["N", 0.4845, 0.0035, 0.9589], ["Si", 0.7271, 0.0776, 0.8813], ["O", 0.9951, 0.8647, 0.8026], ["O", 0.1202, 0.3515, 0.7219], ["Si", 0.5867, 0.6676, 0.6515], ["Si", 0.3434, 0.9953, 0.646], ["O", 0.5065, 0.6641, 0.9152], ["O", 0.9915, 0.5019, 0.9592], ["Si", 0.2126, 0.0192, 0.8744], ["Si", 0.08, 0.4599, 0.7086], ["O", 0.8797, 0.6812, 0.6384], ["O", 0.8698, 0.2195, 0.9628], ["N", 0.8588, 0.1622, 0.637], ["N", 0.8972, 0.6026, 0.6992], ["O", 0.2049, 0.5774, 0.6885], ["Si", 0.5797, 0.4494, 0.6854], ["O", 0.0253, 0.7504, 0.9304], ["O", 0.8126, 0.5996, 0.9622], ["O", 0.3436, 0.1705, 0.8652], ["O", 0.4727, 0.4206, 0.8992], ["O", 0.5123, 0.6322, 0.8612], ["Si", 0.3546, 0.8435, 0.9485], ["Si", 0.8205, 0.9983, 0.6478], ["O", 0.2151, 0.8055, 0.9654], ["O", 0.1726, 0.8364, 0.7214], ["O", 0.4256, 0.6136, 0.6617], ["O", 0.4554, 0.9208, 0.7722], ["O", 0.7592, 0.1024, 0.7912], ["Si", 0.3362, 0.949, 0.7128], ["Si", 0.1117, 0.2229, 0.7415], ["O", 0.8308, 0.8302, 0.8475], ["O", 0.7841, 0.6035, 0.8007], ["O", 0.5568, 0.8119, 0.8228], ["N", 0.2608, 0.243, 0.7528]]}, "structure_after_r2scan": {"lattice_angstrom": [[9.567, 5.524, 0.0], [-9.567, 5.524, 0.0], [0.0, 0.0, 47.174]], "sites_fractional": [["Ga", 0.9965, 0.4971, 0.5963], ["Ga", 0.1615, 0.8386, 0.5937], ["Ga", 0.9922, 0.9976, 0.5918], ["Ga", 0.1747, 0.3333, 0.5979], ["Ga", 0.3252, 0.6696, 0.5956], ["Ga", 0.3308, 0.1772, 0.5926], ["Ga", 0.5062, 0.5073, 0.5929], ["Ga", 0.6652, 0.832, 0.5958], ["Ga", 0.4959, 0.9962, 0.5936], ["Ga", 0.6684, 0.3353, 0.59], ["Ga", 0.8253, 0.6629, 0.601], ["Ga", 0.8399, 0.171, 0.597], ["N", 0.1582, 0.6698, 0.5814], ["N", 0.3309, 0.006, 0.581], ["N", 0.1576, 0.1627, 0.5797], ["N", 0.3338, 0.5035, 0.5826], ["N", 0.4967, 0.8299, 0.5813], ["N", 0.5025, 0.3362, 0.5801], ["N", 0.6748, 0.6753, 0.5797], ["N", 0.8276, 0.0013, 0.5809], ["N", 0.6675, 0.1662, 0.5828], ["N", 0.8322, 0.5043, 0.5821], ["N", 0.9923, 0.8296, 0.5822], ["N", 0.0075, 0.3351, 0.5819], ["Ga", 0.1653, 0.6667, 0.54], ["Ga", 0.3326, 0.0005, 0.5395], ["Ga", 0.1647, 0.1667, 0.539], ["Ga", 0.3324, 0.5001, 0.5405], ["Ga", 0.5, 0.8315, 0.54], ["Ga", 0.5, 0.334, 0.5387], ["Ga", 0.6697, 0.6692, 0.5397], ["Ga", 0.8316, 0.9997, 0.5398], ["Ga", 0.6676, 0.1657, 0.5398], ["Ga", 0.835, 0.5034, 0.5402], ["Ga", 0.9977, 0.8315, 0.5404], ["Ga", 0.0018, 0.3333, 0.5407], ["N", 0.0, 0.5, 0.5262], ["N", 0.1667, 0.8333, 0.5262], ["N", 0.0, 0.0, 0.5262], ["N", 0.1667, 0.3333, 0.5262], ["N", 0.3333, 0.6667, 0.5262], ["N", 0.3333, 0.1667, 0.5262], ["N", 0.5, 0.5, 0.5262], ["N", 0.6667, 0.8333, 0.5262], ["N", 0.5, 0.0, 0.5262], ["N", 0.6667, 0.3333, 0.5262], ["N", 0.8333, 0.6667, 0.5262], ["N", 0.8333, 0.1667, 0.5262], ["Ga", 0.0, 0.5, 0.4847], ["Ga", 0.1667, 0.8333, 0.4847], ["Ga", 0.0, 0.0, 0.4847], ["Ga", 0.1667, 0.3333, 0.4847], ["Ga", 0.3333, 0.6667, 0.4847], ["Ga", 0.3333, 0.1667, 0.4847], ["Ga", 0.5, 0.5, 0.4847], ["Ga", 0.6667, 0.8333, 0.4847], ["Ga", 0.5, 0.0, 0.4847], ["Ga", 0.6667, 0.3333, 0.4847], ["Ga", 0.8333, 0.6667, 0.4847], ["Ga", 0.8333, 0.1667, 0.4847], ["N", 0.1667, 0.6667, 0.4711], ["N", 0.3333, 1.0, 0.4711], ["N", 0.1667, 0.1667, 0.4711], ["N", 0.3333, 0.5, 0.4711], ["N", 0.5, 0.8333, 0.4711], ["N", 0.5, 0.3333, 0.4711], ["N", 0.6667, 0.6667, 0.4711], ["N", 0.8333, 1.0, 0.4711], ["N", 0.6667, 0.1667, 0.4711], ["N", 0.8333, 0.5, 0.4711], ["N", 0.0, 0.8333, 0.4711], ["N", 1.0, 0.3333, 0.4711], ["Ga", 0.1667, 0.6667, 0.4296], ["Ga", 0.3333, 1.0, 0.4296], ["Ga", 0.1667, 0.1667, 0.4296], ["Ga", 0.3333, 0.5, 0.4296], ["Ga", 0.5, 0.8333, 0.4296], ["Ga", 0.5, 0.3333, 0.4296], ["Ga", 0.6667, 0.6667, 0.4296], ["Ga", 0.8333, 1.0, 0.4296], ["Ga", 0.6667, 0.1667, 0.4296], ["Ga", 0.8333, 0.5, 0.4296], ["Ga", 0.0, 0.8333, 0.4296], ["Ga", 1.0, 0.3333, 0.4296], ["N", 0.0, 0.5, 0.416], ["N", 0.1667, 0.8333, 0.416], ["N", 0.0, 0.0, 0.416], ["N", 0.1667, 0.3333, 0.416], ["N", 0.3333, 0.6667, 0.416], ["N", 0.3333, 0.1667, 0.416], ["N", 0.5, 0.5, 0.416], ["N", 0.6667, 0.8333, 0.416], ["N", 0.5, 0.0, 0.416], ["N", 0.6667, 0.3333, 0.416], ["N", 0.8333, 0.6667, 0.416], ["N", 0.8333, 0.1667, 0.416], ["Ga", 0.0, 0.5, 0.3746], ["Ga", 0.1667, 0.8333, 0.3746], ["Ga", 0.0, 0.0, 0.3746], ["Ga", 0.1667, 0.3333, 0.3746], ["Ga", 0.3333, 0.6667, 0.3746], ["Ga", 0.3333, 0.1667, 0.3746], ["Ga", 0.5, 0.5, 0.3746], ["Ga", 0.6667, 0.8333, 0.3746], ["Ga", 0.5, 0.0, 0.3746], ["Ga", 0.6667, 0.3333, 0.3746], ["Ga", 0.8333, 0.6667, 0.3746], ["Ga", 0.8333, 0.1667, 0.3746], ["N", 0.1667, 0.6667, 0.361], ["N", 0.3333, 1.0, 0.361], ["N", 0.1667, 0.1667, 0.361], ["N", 0.3333, 0.5, 0.361], ["N", 0.5, 0.8333, 0.361], ["N", 0.5, 0.3333, 0.361], ["N", 0.6667, 0.6667, 0.361], ["N", 0.8333, 1.0, 0.361], ["N", 0.6667, 0.1667, 0.361], ["N", 0.8333, 0.5, 0.361], ["N", 0.0, 0.8333, 0.361], ["N", 1.0, 0.3333, 0.361], ["H", 0.3333, 1.0, 0.3394], ["H", 0.1667, 0.1667, 0.3394], ["H", 0.3333, 0.5, 0.3394], ["H", 0.5, 0.8333, 0.3394], ["H", 0.6667, 0.6667, 0.3394], ["H", 0.6667, 0.1667, 0.3394], ["H", 0.8333, 0.5, 0.3394], ["H", 0.0, 0.8333, 0.3394], ["H", 1.0, 0.3333, 0.3394], ["Ga", 0.9993, 0.5011, 0.0023], ["Ga", 0.1747, 0.8334, 0.0009], ["Ga", 0.0049, 0.9942, 0.9947], ["Ga", 0.1651, 0.3378, 0.0006], ["Ga", 0.3356, 0.6678, 0.0012], ["Ga", 0.3354, 0.166, 0.002], ["Ga", 0.4996, 0.4992, 0.9999], ["Ga", 0.6689, 0.831, 0.9993], ["Ga", 0.5035, 0.0015, 0.9995], ["Ga", 0.6664, 0.3291, 0.0001], ["Ga", 0.8315, 0.6592, 0.999], ["Ga", 0.8365, 0.1696, 0.9996], ["N", 0.1681, 0.6627, 0.0146], ["N", 0.3361, 0.0006, 0.015], ["N", 0.1643, 0.166, 0.0114], ["N", 0.3348, 0.5015, 0.0139], ["N", 0.5031, 0.8343, 0.0136], ["N", 0.5019, 0.3362, 0.0141], ["N", 0.6688, 0.6639, 0.0133], ["N", 0.8393, 0.9992, 0.0105], ["N", 0.669, 0.1637, 0.0142], ["N", 0.8316, 0.4952, 0.0143], ["N", 0.0018, 0.8292, 0.0116], ["N", 0.0002, 0.3357, 0.0152], ["Ga", 0.167, 0.666, 0.0557], ["Ga", 0.3342, 0.0, 0.0555], ["Ga", 0.1653, 0.1659, 0.054], ["Ga", 0.3336, 0.5003, 0.0552], ["Ga", 0.5009, 0.8344, 0.0549], ["Ga", 0.5008, 0.3344, 0.0551], ["Ga", 0.667, 0.6661, 0.0547], ["Ga", 0.8348, 0.0, 0.0535], ["Ga", 0.6669, 0.166, 0.0549], ["Ga", 0.8326, 0.4992, 0.0553], ["Ga", 1.0, 0.8331, 0.0539], ["Ga", 0.9997, 0.3336, 0.0557], ["N", 0.0, 0.5, 0.0686], ["N", 0.1667, 0.8333, 0.0686], ["N", 0.0, 0.0, 0.0686], ["N", 0.1667, 0.3333, 0.0686], ["N", 0.3333, 0.6667, 0.0686], ["N", 0.3333, 0.1667, 0.0686], ["N", 0.5, 0.5, 0.0686], ["N", 0.6667, 0.8333, 0.0686], ["N", 0.5, 0.0, 0.0686], ["N", 0.6667, 0.3333, 0.0686], ["N", 0.8333, 0.6667, 0.0686], ["N", 0.8333, 0.1667, 0.0686], ["Ga", 0.0, 0.5, 0.1101], ["Ga", 0.1667, 0.8333, 0.1101], ["Ga", 0.0, 0.0, 0.1101], ["Ga", 0.1667, 0.3333, 0.1101], ["Ga", 0.3333, 0.6667, 0.1101], ["Ga", 0.3333, 0.1667, 0.1101], ["Ga", 0.5, 0.5, 0.1101], ["Ga", 0.6667, 0.8333, 0.1101], ["Ga", 0.5, 0.0, 0.1101], ["Ga", 0.6667, 0.3333, 0.1101], ["Ga", 0.8333, 0.6667, 0.1101], ["Ga", 0.8333, 0.1667, 0.1101], ["N", 0.1667, 0.6667, 0.1237], ["N", 0.3333, 1.0, 0.1237], ["N", 0.1667, 0.1667, 0.1237], ["N", 0.3333, 0.5, 0.1237], ["N", 0.5, 0.8333, 0.1237], ["N", 0.5, 0.3333, 0.1237], ["N", 0.6667, 0.6667, 0.1237], ["N", 0.8333, 1.0, 0.1237], ["N", 0.6667, 0.1667, 0.1237], ["N", 0.8333, 0.5, 0.1237], ["N", 0.0, 0.8333, 0.1237], ["N", 1.0, 0.3333, 0.1237], ["Ga", 0.1667, 0.6667, 0.1652], ["Ga", 0.3333, 1.0, 0.1652], ["Ga", 0.1667, 0.1667, 0.1652], ["Ga", 0.3333, 0.5, 0.1652], ["Ga", 0.5, 0.8333, 0.1652], ["Ga", 0.5, 0.3333, 0.1652], ["Ga", 0.6667, 0.6667, 0.1652], ["Ga", 0.8333, 1.0, 0.1652], ["Ga", 0.6667, 0.1667, 0.1652], ["Ga", 0.8333, 0.5, 0.1652], ["Ga", 0.0, 0.8333, 0.1652], ["Ga", 1.0, 0.3333, 0.1652], ["N", 0.0, 0.5, 0.1787], ["N", 0.1667, 0.8333, 0.1787], ["N", 0.0, 0.0, 0.1787], ["N", 0.1667, 0.3333, 0.1787], ["N", 0.3333, 0.6667, 0.1787], ["N", 0.3333, 0.1667, 0.1787], ["N", 0.5, 0.5, 0.1787], ["N", 0.6667, 0.8333, 0.1787], ["N", 0.5, 0.0, 0.1787], ["N", 0.6667, 0.3333, 0.1787], ["N", 0.8333, 0.6667, 0.1787], ["N", 0.8333, 0.1667, 0.1787], ["Ga", 0.0, 0.5, 0.2202], ["Ga", 0.1667, 0.8333, 0.2202], ["Ga", 0.0, 0.0, 0.2202], ["Ga", 0.1667, 0.3333, 0.2202], ["Ga", 0.3333, 0.6667, 0.2202], ["Ga", 0.3333, 0.1667, 0.2202], ["Ga", 0.5, 0.5, 0.2202], ["Ga", 0.6667, 0.8333, 0.2202], ["Ga", 0.5, 0.0, 0.2202], ["Ga", 0.6667, 0.3333, 0.2202], ["Ga", 0.8333, 0.6667, 0.2202], ["Ga", 0.8333, 0.1667, 0.2202], ["N", 0.1667, 0.6667, 0.2338], ["N", 0.3333, 1.0, 0.2338], ["N", 0.1667, 0.1667, 0.2338], ["N", 0.3333, 0.5, 0.2338], ["N", 0.5, 0.8333, 0.2338], ["N", 0.5, 0.3333, 0.2338], ["N", 0.6667, 0.6667, 0.2338], ["N", 0.8333, 1.0, 0.2338], ["N", 0.6667, 0.1667, 0.2338], ["N", 0.8333, 0.5, 0.2338], ["N", 0.0, 0.8333, 0.2338], ["N", 1.0, 0.3333, 0.2338], ["H", 0.3333, 1.0, 0.2554], ["H", 0.1667, 0.1667, 0.2554], ["H", 0.3333, 0.5, 0.2554], ["H", 0.5, 0.8333, 0.2554], ["H", 0.6667, 0.6667, 0.2554], ["H", 0.6667, 0.1667, 0.2554], ["H", 0.8333, 0.5, 0.2554], ["H", 0.0, 0.8333, 0.2554], ["H", 1.0, 0.3333, 0.2554], ["Si", 0.8615, 0.6811, 0.6736], ["O", 0.6945, 0.9514, 0.7442], ["Si", 0.2719, 0.7742, 0.8835], ["O", 0.5519, 0.3912, 0.8418], ["Si", 0.8173, 0.4081, 0.697], ["N", 0.9774, 0.8587, 0.6814], ["O", 0.2523, 0.8944, 0.8686], ["O", 0.5363, 0.1538, 0.8371], ["O", 0.3841, 0.7067, 0.9594], ["O", 0.9467, 0.6899, 0.8682], ["O", 0.6654, 0.1504, 0.8964], ["O", 0.9759, 0.9872, 0.6331], ["Si", 0.9244, 0.5956, 0.9405], ["O", 0.3381, 0.823, 0.9148], ["O", 0.764, 0.766, 0.7751], ["Si", 0.0046, 0.3581, 0.95], ["Si", 0.0334, 0.6753, 0.7273], ["Er", 0.6021, 0.2885, 0.8816], ["O", 0.1914, 0.1145, 0.6666], ["Si", 0.5075, 0.6657, 0.9484], ["O", 0.1802, 0.9152, 0.6347], ["O", 0.5297, 0.713, 0.7477], ["O", 0.0976, 0.9982, 0.8521], ["O", 0.4701, 0.4491, 0.7868], ["O", 0.033, 0.0689, 0.7231], ["Er", 0.3409, 0.2954, 0.9288], ["O", 0.4356, 0.3629, 0.6717], ["Si", 0.5521, 0.583, 0.8902], ["O", 0.9225, 0.8774, 0.9024], ["O", 0.4722, 0.1966, 0.9181], ["O", 0.3468, 0.1944, 0.8064], ["N", 0.9409, 0.3633, 0.6858], ["Si", 0.5599, 0.2591, 0.7328], ["Si", 0.9202, 0.9442, 0.7047], ["O", 0.1274, 0.6252, 0.8856], ["O", 0.9621, 0.7004, 0.7554], ["Si", 0.8891, 0.7256, 0.7833], ["N", 0.68, 0.6211, 0.6776], ["O", 0.6376, 0.2912, 0.9626], ["O", 0.4426, 0.1017, 0.7209], ["Si", 0.7019, 0.8072, 0.7478], ["O", 0.5943, 0.5475, 0.6268], ["O", 0.4466, 0.943, 0.6303], ["O", 0.3012, 0.2885, 0.6226], ["Si", 0.9628, 0.5625, 0.8805], ["O", 0.3617, 0.1692, 0.9637], ["O", 0.9805, 0.3242, 0.8135], ["Si", 0.3951, 0.2888, 0.7759], ["O", 0.5286, 0.2616, 0.7659], ["O", 0.8841, 0.1066, 0.8966], ["O", 0.1378, 0.3861, 0.6444], ["Si", 0.041, 0.9078, 0.9262], ["O", 0.0115, 0.3627, 0.9164], ["Er", 0.5791, 0.0215, 0.8077], ["O", 0.4645, 0.5089, 0.9605], ["O", 0.6492, 0.7883, 0.9614], ["Si", 0.0788, 0.9588, 0.655], ["O", 0.2552, 0.6489, 0.6317], ["Si", 0.8603, 0.7683, 0.8764], ["Si", 0.2666, 0.5522, 0.6556], ["Si", 0.0322, 0.2527, 0.8964], ["O", 0.8698, 0.5082, 0.9104], ["O", 0.7241, 0.3059, 0.7236], ["O", 0.6937, 0.3856, 0.6739], ["O", 0.3233, 0.9404, 0.6792], ["Si", 0.9311, 0.3106, 0.8458], ["O", 0.7902, 0.1569, 0.85], ["O", 0.375, 0.7514, 0.8635], ["Si", 0.4991, 0.1591, 0.9496], ["O", 0.922, 0.4187, 0.6305], ["O", 0.5551, 0.3929, 0.7183], ["O", 0.7174, 0.643, 0.8892], ["O", 0.803, 0.813, 0.7224], ["Si", 0.9318, 0.1772, 0.7954], ["O", 0.1509, 0.3791, 0.9631], ["Si", 0.5312, 0.7892, 0.8551], ["O", 0.0314, 0.9741, 0.956], ["Si", 0.9779, 0.9461, 0.8276], ["O", 0.0214, 0.2098, 0.7672], ["O", 0.9617, 0.0731, 0.8161], ["O", 0.1853, 0.0125, 0.9081], ["Si", 0.3338, 0.2374, 0.6523], ["O", 0.1606, 0.2415, 0.9073], ["O", 0.4386, 0.8616, 0.7178], ["Si", 0.9597, 0.3245, 0.6511], ["O", 0.848, 0.0027, 0.682], ["Er", 0.6102, 0.5784, 0.8152], ["O", 0.4118, 0.1523, 0.6402], ["O", 0.0565, 0.3207, 0.8651], ["Si", 0.4428, 0.2288, 0.8337], ["N", 0.6899, 0.8326, 0.6367], ["O", 0.8914, 0.4269, 0.8594], ["O", 0.6415, 0.9094, 0.8766], ["Si", 0.5197, 0.8603, 0.7466], ["O", 0.0656, 0.5449, 0.7309], ["N", 0.4871, 0.0028, 0.9589], ["Si", 0.7401, 0.0774, 0.8813], ["O", 0.0014, 0.8626, 0.8018], ["O", 0.1312, 0.3396, 0.7207], ["Si", 0.5994, 0.6593, 0.6505], ["Si", 0.3513, 0.9854, 0.6474], ["O", 0.5021, 0.6556, 0.9143], ["O", 0.9914, 0.5045, 0.9591], ["Si", 0.2195, 0.0197, 0.8737], ["Si", 0.0905, 0.4474, 0.708], ["O", 0.8907, 0.6814, 0.6387], ["O", 0.8721, 0.2221, 0.9626], ["N", 0.8624, 0.1543, 0.6368], ["N", 0.907, 0.596, 0.6993], ["O", 0.2168, 0.5586, 0.6871], ["Si", 0.5909, 0.4443, 0.686], ["O", 0.031, 0.7541, 0.9297], ["O", 0.8171, 0.6054, 0.9616], ["O", 0.3531, 0.1701, 0.8649], ["O", 0.4872, 0.4221, 0.8973], ["O", 0.5252, 0.6362, 0.8595], ["Si", 0.357, 0.8429, 0.9483], ["Si", 0.827, 0.9917, 0.6484], ["O", 0.2181, 0.8053, 0.9654], ["O", 0.182, 0.8252, 0.7231], ["O", 0.4318, 0.5997, 0.656], ["O", 0.4607, 0.9082, 0.7721], ["O", 0.7704, 0.1139, 0.7901], ["Si", 0.3448, 0.9349, 0.7134], ["Si", 0.1257, 0.2159, 0.7421], ["O", 0.839, 0.8318, 0.8467], ["O", 0.802, 0.5947, 0.8032], ["O", 0.5689, 0.8308, 0.823], ["N", 0.2743, 0.2336, 0.7517]]}, "definitions": "The barrier for holes is the channel's valence edge less the insulator's, and that for electrons is the insulator's conduction edge less the channel's. By our own rule, the glass's valence edge passes over one filled level for every 20 anions, which in oxides usually puts it 0.2 to 0.7 eV under the highest, and with nitrogen can put it further. Its conduction edge passes over up to as many empty levels that are spread over fewer than ten atoms.", "run_times": ["r²SCAN and HSE06 on the channel's crystal in our DFT code (4 atoms): 11 s on 16 vCPUs (Intel Xeon).", "melt, quench and vibrations of the glass with PET-MAD, 6 runs (114 atoms): 1,240 to 2,476 s each on 4 vCPUs (AMD EPYC, Intel Xeon).", "r²SCAN relaxation of the glass in our DFT code, 6 runs (114 atoms): 163 to 349 s each on 16 vCPUs (AMD EPYC, Intel Xeon).", "levels of the glass in our DFT code, once with HSE06 and twice with dielectric-dependent PBE0, 6 runs (114 atoms): 225 to 334 s each on 16 vCPUs (AMD EPYC, Intel Xeon).", "melt and quench of the insulator on the channel with PET-MAD, 10 runs (297 atoms): 1,537 to 3,090 s each on 16 vCPUs (AMD EPYC).", "r²SCAN relaxation of the stack in our DFT code, 10 runs (387 atoms): 338 to 2,160 s each on 16 vCPUs (AMD EPYC, Intel Xeon)."]}